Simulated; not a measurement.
{"formula": "PrRu2Si2", "space_group": "I4/mmm", "property": "orbital make-up of the electronic states", "method": {"name": "r²SCAN, with Löwdin's projections of the states", "program": "our DFT code", "known_error": "In our tests on 61 crystals, our DFT code and VASP agreed within 0.05 eV on a centre and 1 point on a share nine times in ten, but another choice of orbitals often changes a share by 10 to 60% of itself, and typically moves a centre by 0.1 eV, or by 0.3 for an early metal's d and 0.7 for a metal's p."}, "notes": ["Our DFT code projects the states on free atoms' orbitals, made orthogonal by Löwdin's method, and our own script averages over energy, so counts and shares are approximate.", "A shell's centre is the mean energy of the middle 80% of its filled states, over all its element's atoms, and its marks are the means around their 10% and 90% points. Its count includes its share of the bonds, so a formally empty shell has one too.", "Energies are from the Fermi level, and states are counted down to −12 eV, or −17 for Pr 5d and Si 3p. A shell may have gaps between its marks, so its centre is a mean and needn't be a level. Weight in a distant band can pull a mark far out, and the centre too.", "Densities of states are of both spins, and are converged to about 5%, except beside narrow peaks and in dips. Those at the Fermi level are averaged over about 0.1 eV, so beside a steep edge they take in its tail.", "The rest of the states lies in shells that aren't named, such as most elements' outer s, or in no orbital, as between the atoms. Most metals' empty p shells aren't projected on, so their neighbours' counts and shares take in part of that weight.", "The d shell of Pr is wide enough to take in part of the neighbours' states, so its weight in the filled states and at the Fermi level can be too high.", "The remaining notes are on the crystal's structure and ground state.", "Pr is calculated as trivalent, with its 4f electrons held in the core, so their moment and levels are left out. Its PAW file is pslibrary's, regenerated with an added f projector that was set by agreement with VASP."], "values": {"filled_shells": {"Pr 5d": {"electrons_per_atom": 2.1, "centre_eV": -2.68, "lower_mark_eV": -7.2, "upper_mark_eV": -0.4}, "Ru 4d": {"electrons_per_atom": 7.5, "centre_eV": -2.46, "lower_mark_eV": -4.9, "upper_mark_eV": -0.8}, "Si 3p": {"electrons_per_atom": 2.7, "centre_eV": -3.36, "lower_mark_eV": -5.4, "upper_mark_eV": -1.1}}, "states_at_the_fermi_level_per_eV_per_atom": 0.41, "mean_states_per_eV_per_atom_in_ranges_from_the_fermi_level": {"−1.5 to 0 eV": 0.78, "−0.3 to 0 eV": 0.45, "0 to 0.3 eV": 0.41, "0 to 1.5 eV": 0.36}, "shares_at_the_fermi_level_percent": {"Ru 4d": 44, "Pr 5d": 26, "Si 3p": 19, "the rest": 11}, "states_at_the_fermi_level_per_eV_per_atom_of_its_element": {"Pr 5d": 0.53, "Ru 4d": 0.45, "Si 3p": 0.2}}, "structure": {"cell": {"a": 4.21, "c": 9.88}, "sites": [["Pr", "2a", 0, 0, 0], ["Ru", "4d", 0, 0.5, 0.25], ["Si", "4e", 0, 0, 0.361]], "relaxed_in": "r²SCAN", "starting_structure": "a calculated one from the Materials Project"}, "ground_state": {"method": "r²SCAN", "program": "our DFT code", "energy_above_hull_meV_per_atom": 0, "magnetic_order_without_4f_moments": "none"}, "notes_on_the_results": {"notes": ["Within 1.5 eV of the Fermi level the density of states, per eV and atom and averaged over about 0.1 eV, is highest (1.20) at the lower end of that range. Within 1.5 eV of the Fermi level it is lowest (0.29) at +0.80 eV."]}, "run_times": {"this_property": ["Our DFT code, r²SCAN single point with density of states (5 atoms, 9×9×9 k-mesh, 17×17×17 k-mesh for the density of states): 24 s on 4 vCPUs (AMD EPYC)."]}}